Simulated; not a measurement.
{"formula": "CuInS2", "space_group": "P-4m2", "property": "electronic permittivity and Born charges", "method": {"name": "HSE06 perturbation theory, with the ions held, on the structure from r²SCAN", "program": "dft", "known_error": "In our tests of HSE06 on 19 crystals without moments, the electronic permittivity was typically 2% from the measured one, and at worst 35% too low."}, "notes": ["The indices and the reflectance, at normal incidence, hold well below the gap and above the vibrations, and the polarisability is by Clausius and Mossotti's relation. A single permittivity is a mean over directions, and the single index and the reflectance follow from the mean electronic permittivity. The principal indices are listed lowest first, and the birefringence is their spread.", "Tensors have x along a and y in the plane of a and b, and a Born tensor is that of the atom at its site's listed position, with a row for each direction of the field.", "The structure's stability wasn't tested in HSE06.", "The remaining notes are on the crystal's structure and ground state.", "r²SCAN puts Cu's and Ag's filled d levels too high, so such a compound's gap is typically 0.6 to 1.1 eV too narrow, and can close."], "caution": "Some of these results are doubtful; see the notes after them.", "structure": {"cell": {"a": 3.932, "c": 5.489}, "sites": [["Cu", "1a", 0, 0, 0], ["In", "1c", 0.5, 0.5, 0.5], ["S", "2g", 0, 0.5, 0.222]], "relaxed_in": "r²SCAN", "starting_structure": "a calculated one from the Open Quantum Materials Database"}, "values": {"electronic_permittivity": 6.77, "refractive_index": 2.6, "principal_refractive_indices": [2.579, 2.579, 2.647], "birefringence": 0.068, "reflectance_below_the_gap": 0.198, "electronic_polarisability_Å3_per_formula_unit": 13.3, "electronic_permittivity_tensor": [[6.65, 0, 0], [0, 6.65, 0], [0, 0, 7.01]], "born_charges_e": [{"site": "Cu", "mean": 0.86, "tensor": [[0.87, 0, 0], [0, 0.87, 0], [0, 0, 0.84]]}, {"site": "In", "mean": 2.91, "tensor": [[3.02, 0, 0], [0, 3.02, 0], [0, 0, 2.69]]}, {"site": "S", "mean": -1.88, "tensor": [[-2.59, 0, 0], [0, -1.29, 0], [0, 0, -1.77]]}]}, "measured": ["Measured on CuInS2 (I-42d): electronic permittivity 6.3 (298 K, from refractive index squared).", "Measured on CuInS2 (chalcopyrite, I-42d): electronic permittivity 6.3 (from refractive index squared).", "Measured on CuInS2 (chalcopyrite, I-42d): refractive index 2.6.", "Measured on CuInS2 (I-42d): size of the birefringence 0.0082 (ne < no)."], "ground_state": {"method": "r²SCAN", "program": "dft", "energy_above_hull_meV_per_atom": 0, "magnetic_order": "none"}, "notes_on_the_results": {"notes": ["Where the gap without exact exchange is narrow or closed, as it is here, HSE06's electronic permittivity can be far off."]}, "run_times": {"this_property": ["HSE06 single point (4 atoms, 96 k-points): 24 s on 16 vCPUs (AMD EPYC).", "HSE06 DFPT permittivity and Born charges with their ground state (4 atoms, 96 k-points, 800-point k-mesh for the field's response in a reduced basis, 3×3×3 k-mesh for the exact exchange in that response): 7.7 min on 16 vCPUs (Intel Xeon).", "Together these used 2.2 vCPU-hours."]}}